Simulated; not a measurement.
{"formula": "Ce2Ru2In3", "space_group": "Pnma", "property": "orbital make-up of the electronic states", "method": {"name": "r²SCAN, with Löwdin's projections of the states", "program": "our DFT code", "known_error": "In our tests on 61 crystals, our DFT code and VASP agreed within 0.05 eV on a centre and 1 point on a share nine times in ten, but another choice of orbitals often changes a share by 10 to 60% of itself, and typically moves a centre by 0.1 eV, or by 0.3 for an early metal's d and 0.7 for a metal's p."}, "notes": ["Our DFT code projects the states on free atoms' orbitals, made orthogonal by Löwdin's method, and our own script averages over energy, so counts and shares are approximate.", "A shell's centre is the mean energy of the middle 80% of its filled states, over all its element's atoms, and its marks are the means around their 10% and 90% points. Its count includes its share of the bonds, so a formally empty shell has one too.", "Energies are from the Fermi level, and states are counted down to −12 eV, or −17 for Ce 5d, In 5s and In 5p. A shell may have gaps between its marks, so its centre is a mean and needn't be a level. Weight in a distant band can pull a mark far out, and the centre too.", "Densities of states are of both spins, and are converged to about 5%, except beside narrow peaks and in dips. Those at the Fermi level are averaged over about 0.1 eV, so beside a steep edge they take in its tail.", "The rest of the states lies in shells that aren't named, such as most elements' outer s, or in no orbital, as between the atoms. Most metals' empty p shells aren't projected on, so their neighbours' counts and shares take in part of that weight.", "The d shell of Ce is wide enough to take in part of the neighbours' states, so its weight in the filled states and at the Fermi level can be too high.", "These states are calculated without spin–orbit coupling, which would split Ce 4f and In 5p.", "The remaining notes are on the crystal's structure and ground state.", "r²SCAN leaves the 4f electron of trivalent Ce at the Fermi level, which can make an insulator a metal. A partly filled 4f shell has several states in r²SCAN, and a calculation can end in one that is up to 0.1 eV per atom above the lowest.", "r²SCAN can give a metal moments that are too large, or that the real one lacks, and can choose the wrong order."], "caution": "The crystal's structure or ground state is in some doubt; see the notes after the results.", "values": {"filled_shells": {"Ce 5d": {"electrons_per_atom": 2.3, "centre_eV": -2.54, "lower_mark_eV": -5.6, "upper_mark_eV": -0.6}, "Ce 4f": {"electrons_per_atom": 1.2, "centre_eV": -0.98, "lower_mark_eV": -2.5, "upper_mark_eV": -0.2}, "Ru 4d": {"electrons_per_atom": 7.3, "centre_eV": -2.17, "lower_mark_eV": -3.6, "upper_mark_eV": -1.0}, "In 5s": {"electrons_per_atom": 1.0, "centre_eV": -5.97, "lower_mark_eV": -7.6, "upper_mark_eV": -2.8}, "In 5p": {"electrons_per_atom": 2.0, "centre_eV": -2.51, "lower_mark_eV": -5.9, "upper_mark_eV": -0.5}}, "states_at_the_fermi_level_per_eV_per_atom": 0.48, "mean_states_per_eV_per_atom_in_ranges_from_the_fermi_level": {"−1.5 to 0 eV": 0.84, "−0.3 to 0 eV": 0.56, "0 to 0.3 eV": 0.46, "0 to 1.5 eV": 1.81}, "shares_at_the_fermi_level_percent": {"In 5p": 25, "Ru 4d": 23, "Ce 5d": 22, "Ce 4f": 22, "In 5s": 2, "the rest": 6}, "states_at_the_fermi_level_per_eV_per_atom_of_its_element": {"Ce 5d": 0.37, "Ce 4f": 0.36, "Ru 4d": 0.39, "In 5s": 0.027, "In 5p": 0.28}}, "structure": {"cell": {"a": 17.642, "b": 4.73, "c": 7.52}, "sites": [["Ce", "4c", 0.075, 0.25, 0.0594], ["Ce", "4c", 0.1484, 0.25, 0.5631], ["Ru", "4c", 0.2056, 0.25, 0.0686], ["Ru", "4c", 0.4727, 0.25, 0.2609], ["In", "4c", 0.3054, 0.25, 0.7746], ["In", "4c", 0.317, 0.25, 0.3595], ["In", "4c", 0.4681, 0.25, 0.8777]], "relaxed_in": "r²SCAN", "starting_structure": "a calculated one from the Materials Project"}, "ground_state": {"method": "r²SCAN", "program": "our DFT code", "energy_above_hull_meV_per_atom": 11, "magnetic_order": "antiferromagnetic", "kind_of_order_is_decided_in_this_method": false}, "notes_on_the_results": {"notes": ["Within 1.5 eV of the Fermi level the density of states, per eV and atom and averaged over about 0.1 eV, is highest (4.65) at the upper end of that range. Within 1.5 eV of the Fermi level it is lowest (0.46) at +0.10 eV.", "The remaining notes are on the crystal's structure and ground state.", "The magnetic order is undecided, since the lowest states are too close to rank with confidence."]}, "run_times": {"this_property": ["Our DFT code, r²SCAN single point with density of states (56 atoms, 60 k-points, 252-point k-mesh for the density of states, spin-polarised): 41 min on 16 vCPUs (AMD EPYC)."]}}